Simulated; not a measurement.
{"formula": "K2Zr(BO3)2", "space_group": "R-3m", "property": "point defect", "of": {"defect": "O vacancy"}, "method": {"name": "HSE06 supercell at one k-point, with the atoms held where r²SCAN left them after a search in PBEsol, and corrected for its size", "program": "VASP 6.6.1, with our DFT code for the band gap and the permittivities, and pydefect 0.10.1 for the correction", "known_error": "Seven anion vacancies' levels were 0.5 eV from measured ones on average."}, "notes": ["Charges from +2 to −2 were calculated, in a supercell of 66 atoms whose images lie 10.0 Å apart. There, at one mean-value k-point, away from Γ, VASP relaxed eight defect structures with PBEsol, and then, with r²SCAN, the best at each charge that the defect held. A relaxation stops, often at its first step in the second functional, once it is predicted to gain under 4 meV more in the first or 8 meV in the second, and that gain is counted. One that runs out of steps may have up to 50 meV left. The size correction (after Kumagai and Oba) uses a static permittivity of 7.7 to 9.7 by axis.", "The remaining notes are on the crystal's structure and ground state.", "The gap in r²SCAN is typically 20 to 30% too narrow, by our tests."], "caution": "Some of these results are doubtful; see the notes after them.", "values": {"host_band_gap_eV": 5.3, "stable_charges": [2, 1, 0, -1], "transition_levels": [{"charges": "+2/+1", "above_valence_band_eV": 2.9, "below_conduction_band_eV": 2.4}, {"charges": "+1/0", "above_valence_band_eV": 3.03, "below_conduction_band_eV": 2.27}, {"charges": "0/-1", "above_valence_band_eV": 5.02, "below_conduction_band_eV": 0.28}]}, "structure": {"cell": {"a": 5.297, "c": 17.456}, "sites": [["K", "6c", 0, 0, 0.21], ["Zr", "3a", 0, 0, 0], ["B", "6c", 0, 0, 0.404], ["O", "18h", 0.15, 0.85, 0.5955]], "relaxed_in": "r²SCAN", "starting_structure": "a measured one from the Crystallography Open Database"}, "ground_state": {"method": "r²SCAN", "program": "our DFT code", "energy_above_hull_meV_per_atom": 0, "magnetic_order": "none"}, "notes_on_the_results": {"notes": ["VASP then ran HSE06 on five of the defect's structures and on the perfect cell, with the atoms held. Those are the states that were stable in r²SCAN or might become so, and the hybrid hasn't tested any other charge. The valence-band top is the perfect cell's highest level, moved by r²SCAN's step from its k-point to the true top, and the gap of 5.3 eV is HSE06's by our DFT code.", "As the Fermi level rises through the gap, the defect's charge goes from +2 to +1, then 0, then −1. (+2/+1) lies 2.90 eV above the valence-band top and 2.40 eV below the conduction-band bottom. (+1/0) lies 3.03 eV above the valence-band top and 2.27 eV below the conduction-band bottom. (0/−1) lies 5.02 eV above the valence-band top and 0.28 eV below the conduction-band bottom.", "Counting from the valence-band top, the study from r²SCAN's energies, in the same gap, has (+2/+1) at 2.76 eV; (+1/0) at 3.03 eV; (0/−1) at 4.92 eV.", "At a charge of +2, its nearest B (at first 1.38 Å away) moves about 0.5 Å outwards. At a charge of +1, with one unpaired electron and 42% of the atoms' spin on one B, its nearest B (at first 1.38 Å away) moves about 0.05 Å outwards. At a charge of 0, its nearest B (at first 1.38 Å away) moves about 0.25 Å inwards. At a charge of −1, with one unpaired electron and 68% of the atoms' spin on one Zr, its nearest B (at first 1.38 Å away) moves about 0.3 Å inwards.", "The charge +1 is stable by only 0.06 eV, which is within this method's error, so it may not be stable at all. In the study in r²SCAN, the last electron at a charge of −1 is bound hardly more deeply, if at all, than one that traps itself in the perfect crystal, which gains 0.34 eV with its self-interaction avoided. So it may belong or pass to the host, and that charge may not be stable. HSE06 often makes so wide a gap too narrow, by a few tenths of an eV or, in the widest, by over 2 eV, so levels may lie further from one edge or both than is given, and one just inside the true gap may be missed."]}, "run_times": {"this_property": ["Our DFT code, r²SCAN single point (11 atoms, 108 k-points): 6 s on 4 vCPUs (Intel Xeon).", "Our DFT code, HSE06 single point with band energies (11 atoms, 50 k-points, bands at 1 k-point): 9 s on 16 vCPUs (AMD EPYC).", "Our DFT code, r²SCAN single point with band energies (11 atoms, 196 k-points, bands at 4 k-points): 6 s on 4 vCPUs (Intel Xeon).", "Our DFT code, r²SCAN DFPT Γ-point phonons, permittivity and Born charges with their ground state (11 atoms, 108 k-points, further k-points of its own for the field's response): 14 s on 16 vCPUs (Intel Xeon).", "pydefect, finite-size charge corrections, 15 runs: 1 to 3 s each on 4 vCPUs (AMD EPYC), summing to 30 s.", "Its runs, timed or not, include those on the perfect crystal, and the semilocal search for the defect's structures."]}}